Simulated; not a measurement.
{"formula": "Ca2PtCu3Sn4", "space_group": "P-4m2", "property": "relaxed structure and formation energy", "method": {"name": "r²SCAN", "program": "dft", "known_error": "On alloys and other crystals with few anions or none in our tests, it missed measured formation enthalpies by 0.05 eV per atom and volumes by 1.5% on average. Its competing phases and elements may have used any of our builds. Put on one zero, their energies agreed within 0.13 meV per atom in nine of ten, but about one magnetic run in fifty ended in another state."}, "notes": ["A learned potential took the relaxation's first steps, and DFT finished it. No distortion of lower symmetry was looked for, except any that an order of spins or orbitals brings, so the crystal may be unstable against one.", "The values with spin–orbit coupling rest on a further run, with no atom moved. All the others leave it out.", "The hull is built from a list of measured and predicted phases of these elements, in the same method. Most of those were relaxed by a learned potential and then loosely by DFT, which in a few left the potential's cell as it was.", "In our tests the cohesive energies of 22 transition metals missed by 0.4 eV per atom on average, and a compound carries its elements' errors in proportion.", "The states at the Fermi level are averaged over about 0.1 eV.", "A label such as Cu1 counts that element's sites, in the structure's order.", "The formation energy is relative to fcc Ca, fcc Pt, fcc Cu and grey Sn.", "Our list of phases has no other structure of this formula, so none was compared.", "r²SCAN puts grey tin, the reference for Sn, about 0.1 eV per atom too far below white tin, the metal (against the real difference in Mehl et al., arXiv:2010.07168). So a metal's formation energy can be about 0.1 eV too high for each Sn atom, as our fit to measured intermetallics also finds, with a wide scatter. That changes its energy above the hull only where elemental Sn is a competing phase."], "values": {"formation_energy_eV_per_atom": -0.418, "energy_above_hull_meV_per_atom": 62, "cohesive_energy_eV_per_atom": 3.88, "band_gap_eV": 0.0, "states_at_fermi_level_per_eV_per_atom": 0.42, "unenhanced_sommerfeld_coefficient_mJ_per_K2_per_mol_of_atoms": 0.98, "density_g_per_cm3": 7.29, "volume_Å3_per_atom": 21.43, "magnetic_order": "none", "formation_energy_with_spin_orbit_eV_per_atom": -0.411, "band_gap_with_spin_orbit_eV": 0.0, "states_at_fermi_level_with_spin_orbit_per_eV_per_atom": 0.41, "dimensions_of_bonding": 3, "is_polar": false, "nearest_neighbours_Å": {"Cu–Sn": 2.52, "Pt–Sn": 2.63, "Ca–Sn": 3.37}, "neighbours": {"Ca": "8 Sn (4 at 3.37 and 4 at 3.58 Å), 2 Pt at 3.39 Å and 6 Cu (2 at 3.39 and 4 at 3.45 Å) [1 more Sn at 3.93 Å]", "Pt": "4 Sn at 2.63 Å, 4 Cu at 3.17 Å and 4 Ca at 3.39 Å", "Cu1": "4 Sn at 2.63 Å, 4 Pt at 3.17 Å and 4 Ca at 3.39 Å", "Cu2": "5 Sn (1 at 2.52 and 4 at 2.66 Å) and 4 Ca at 3.45 Å", "Sn1 and Sn2": "4 Cu at 2.66 Å, 4 Sn at 3.17 Å and 4 Ca at 3.58 Å [distorted cuboctahedron]", "Sn3": "3 Cu (1 at 2.52 and 2 at 2.63 Å), 2 Pt at 2.63 Å and 4 Ca at 3.37 Å [1 more Ca at 3.93 Å]"}, "lowest_mixture_of_other_formulas": [{"formula": "CaCu2Sn2", "space_group": "C2/m", "share_of_atoms": 0.625, "formation_energy_eV_per_atom": -0.338, "structure_is_from": "the Materials Project"}, {"formula": "Ca2Pt3Sn5", "space_group": "Pnma", "share_of_atoms": 0.25, "formation_energy_eV_per_atom": -0.773, "structure_is_from": "the Materials Project"}, {"formula": "CaPtSn", "space_group": "Pnma", "share_of_atoms": 0.075, "formation_energy_eV_per_atom": -1.0, "structure_is_from": "the Materials Project"}, {"formula": "Cu", "share_of_atoms": 0.05}], "energy_above_that_mixture_meV_per_atom": 62}, "structure": {"cell": {"a": 4.482, "c": 10.668}, "sites": [["Ca", "2g", 0, 0.5, 0.2384], ["Pt", "1a", 0, 0, 0], ["Cu", "1b", 0.5, 0.5, 0], ["Cu", "2g", 0, 0.5, 0.6336], ["Sn", "1c", 0.5, 0.5, 0.5], ["Sn", "1d", 0, 0, 0.5], ["Sn", "2g", 0, 0.5, 0.8701]], "relaxed_in": "r²SCAN", "before_relaxation": {"source": "a calculated one from the Alexandria database", "space_group": "P-4m2", "cell": {"a": 4.554, "c": 10.649}, "sites": [["Ca", "2g", 0, 0.5, 0.2365], ["Pt", "1a", 0, 0, 0], ["Cu", "1b", 0.5, 0.5, 0], ["Cu", "2g", 0, 0.5, 0.6319], ["Sn", "1c", 0.5, 0.5, 0.5], ["Sn", "1d", 0, 0, 0.5], ["Sn", "2g", 0, 0.5, 0.87]]}}, "notes_on_the_results": {"notes": ["No lower state came from starting with parallel spins."]}, "run_times": {"relaxation_and_ground_state": ["The learned potential PET-MAD, first guess at the structure, which DFT may not use (10 atoms): 13 s on 4 vCPUs (AMD EPYC).", "r²SCAN single point, 5 runs (10 atoms): from 14 s (144 k-points, light settings) to 30 s (384 k-points) on 4 vCPUs, summing to 1.9 min.", "r²SCAN relaxation, 2 runs (10 atoms): 11 s (196 k-points, 5 steps) and 13 s (384 k-points, 4 steps) on 16 vCPUs (AMD EPYC).", "r²SCAN single point with band energies (10 atoms, 216 k-points, bands at 121 k-points): 16 s on 16 vCPUs (AMD EPYC).", "r²SCAN single point with density of states (10 atoms, 147 k-points, 1,176-point k-mesh for the density of states): 13 s on 16 vCPUs (AMD EPYC).", "r²SCAN+SOC single point with density of states (10 atoms, 147 k-points, 1,176-point k-mesh for the density of states): 51 s on 16 vCPUs (AMD EPYC).", "Together these used 36 vCPU-minutes."]}}